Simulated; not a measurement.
{"material": "amorphous As₂₁Te₆₄Se₁₅", "family": "selector and phase-change alloys", "design": {"base": "Te", "second": "Se", "second_percent": 15, "third": "As", "third_percent": 21, "fourth": null, "fourth_percent": 0}, "nominal_atomic_percent": {"As": 21.0, "Se": 15.0, "Te": 64.0}, "method": "A learned potential (a NEP) made 4 melts of about 100 atoms at 1400 K. The DFT code then cooled them on r²SCAN+rVV10's own forces, from 1200 to 300 K at 14 K/ps under 0.3 GPa, at Γ, with large-core PAW datasets, a cutoff of 300 eV, a smearing of 0.15 eV, steps of 10 fs and a loose convergence of the electrons. It then relaxed the atoms and the volume at 0 K, with its usual datasets. The load was chosen to bring six trial glasses near their measured densities when a learned potential cooled them. So fast a quench leaves more disorder than a real glass has, and the composition may really crystallise or unmix. The DFT code calculated the cells in r²SCAN+rVV10 at Γ, without spin. A cell counts as relaxed if no force is over 0.15 eV/Å. A learned potential proposes how the ions follow a strain or a field, and directions in which it slides are pinned. That can leave one cell's modulus a fifth too high. The moduli are Voigt's averages, an upper bound. Neighbours are counted within 0.4 Å of the sum of their covalent radii but not across four-membered rings, and their means are over the atoms. The mean bond length averages each kind of bond's median. The formation energy is from the elements' crystals, in the same build and at the same cutoff but on their own k-meshes, with no correction. The electrons' responses are plain r²SCAN's. ε∞ and the Born charges are by perturbation theory, on a shifted 2×2×2 mesh. The spectrum is the DFT code's, of independent electrons on a 2×2×2 mesh, with the empty bands raised by HSE06's shift. Tauc's line is fitted where α is 100,000 to 400,000 per cm. The index is at 1550 nm, from that spectrum alone. The index leaves out the defects' absorption, below the Tauc gap or under 0.25 eV in r²SCAN. From that cut up to the foot of the range of Tauc's fit, or to 0.2 eV above the cut if that is higher, ε₂ is capped by a curve of Tauc's form, (1 − cut/E)², which is scaled to meet the spectrum there, so that ε₂ falls to zero with no step. That shape is a choice. The index's standard error holds the cut and the cap still. A nearly gapless cell's index can be a fifth from the others'. The gap between a cell's HSE06 levels is left out where its gap at Γ in r²SCAN+rVV10 is under 0.25 eV, as such a cell may have a lower state with spin. In plain r²SCAN the mean gap of the cells whose HSE06 gaps are given is 0.81 eV at Γ, but 0.68 eV on the spectrum's mesh, so a gap at Γ can overstate a cell's band gap.", "check_against_measurements": "None of these values has been checked against measurements.", "density_g_per_cm3": {"mean": 5.218, "standard_error": 0.003, "cells": 4}, "youngs_modulus_gpa": null, "refractive_index": {"mean": 3.696, "standard_error": 0.048, "cells": 4}, "static_dielectric_constant": {"mean": 20.178, "standard_error": 1.649, "cells": 3}, "tauc_gap_ev": {"mean": 0.942, "standard_error": 0.019, "cells": 4}, "mean_coordination": {"mean": 2.265, "standard_error": 0.024, "cells": 4}, "mean_bond_length_angstrom": {"mean": 2.653, "standard_error": 0.005, "cells": 4}, "formation_energy_ev_per_atom": {"mean": 0.092, "standard_error": 0.002, "cells": 4}, "reuss_lower_bound_on_youngs_modulus_gpa": null, "neighbours": {"As": {"As": {"number": 0.452, "median_distance_angstrom": 2.498}, "Se": {"number": 0.762, "median_distance_angstrom": 2.418}, "Te": {"number": 1.786, "median_distance_angstrom": 2.647}}, "Se": {"As": {"number": 1.067, "median_distance_angstrom": 2.418}, "Se": {"number": 0.033, "median_distance_angstrom": 2.426}, "Te": {"number": 0.9, "median_distance_angstrom": 2.589}}, "Te": {"As": {"number": 0.586, "median_distance_angstrom": 2.647}, "Se": {"number": 0.211, "median_distance_angstrom": 2.589}, "Te": {"number": 1.289, "median_distance_angstrom": 2.789}}}, "spectrum": {"note": "Near and below the gap it includes the defect states that so fast a quench leaves. There one cell's transition can dominate, and so coarse a mesh can exaggerate it. Points that those lowest transitions dominate are left out.", "photon_energy_ev": [0.9, 1.4, 1.9, 2.4, 2.9, 3.4, 3.9], "epsilon_2": [0.635, 4.236, 10.836, 14.189, 14.941, 13.295, 11.398]}, "each_cells_hse06_gap_between_levels_at_gamma_ev": [1.236, 1.025, 1.2, null], "hse06_shift_of_the_spectrum_ev": 0.366, "each_cells_refractive_index": [3.608, 3.823, 3.706, 3.644], "notes_on_the_results": {"why_null": "Values of youngs_modulus_gpa and reuss_lower_bound_on_youngs_modulus_gpa that aren't known to be sound are left out.", "remarks": ["Cell 4 gave no response to a field. Its gap in r²SCAN is under 0.25 eV, at Γ or on a 2×2×2 mesh, which is too narrow for a response to a field.", "HSE06's highest filled and lowest empty levels at Γ may be a defect's.", "HSE06's shift is how much further apart it puts the six levels on each side of the gap, on average, than r²SCAN does.", "Tauc's line is fitted to the cells' mean r²SCAN spectrum of independent electrons, raised by HSE06's shift, where α is 100,000 to 400,000 cm⁻¹.", "The cells that have a spectrum have a mean density of 5.218 g/cm³.", "The index depends on the place and the shape of its cut. With a linear ramp from 0.2 eV below the cut to 0.2 eV above it, in place of the cap, it would be 3.713."]}, "run_times": ["melt and quench on a learned NEP in LAMMPS, and an anneal on PET-MAD-S 1.6, of which only 4 hot melts are used here, 6 runs (97 to 103 atoms): 651 to 1,236 s each on 4 vCPUs (AMD EPYC, Intel Xeon).", "r²SCAN+rVV10 dynamics in the DFT code, for one of a quench's four stages, 16 runs (97 to 103 atoms): 176 to 287 s each on one H100.", "r²SCAN+rVV10 relaxation, 4 runs (97 to 103 atoms): 123 to 252 s each on 8 vCPUs (AMD EPYC).", "r²SCAN optical spectrum and HSE06 levels in the DFT code, 4 runs (97 to 103 atoms): 189 to 399 s each on 16 vCPUs (AMD EPYC, Intel Xeon).", "r²SCAN+rVV10 elastic constants in the DFT code, with the ions' moves proposed by the learned potential PET-MAD-S 1.6, 4 runs (97 to 103 atoms): 236 to 632 s each on 16 vCPUs (AMD EPYC, Intel Xeon).", "r²SCAN response to a field in the DFT code, 3 runs (97 to 103 atoms): 24 to 35 s each on one H100.", "r²SCAN+rVV10 force constants in the DFT code, along moves proposed by the learned potential PET-MAD-S 1.6, 3 runs (97 to 103 atoms): 147 to 160 s each on 16 vCPUs (AMD EPYC, Intel Xeon)."]}